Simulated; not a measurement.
{"formula": "PbLuCuSeS2", "space_group": "Cmcm", "property": "relaxed structure and formation energy", "method": {"name": "r²SCAN", "program": "dft", "known_error": "On compounds other than oxides and halides in our tests, it missed measured formation enthalpies by 0.06 eV per atom and volumes by 1.6% on average. Its competing phases and elements may have used any of our builds. Put on one zero, their energies agreed within 0.13 meV per atom in nine of ten, but about one magnetic run in fifty ended in another state."}, "notes": ["A learned potential took the relaxation's first steps, and DFT finished it. No distortion of lower symmetry was looked for, except any that an order of spins or orbitals brings, so the crystal may be unstable against one.", "The values with spin–orbit coupling rest on a further run, with no atom moved. All the others leave it out. In our tests on four compounds of Pb, formation energies lay 0.12 eV per atom below measured enthalpies on average without the coupling, and 0.03 below with it.", "The hull is built from a list of measured and predicted phases of these elements, in the same method. Most of those were relaxed by a learned potential and then loosely by DFT, which in a few left the potential's cell as it was.", "In our tests the cohesive energies of 22 transition metals missed by 0.4 eV per atom on average, and a compound carries its elements' errors in proportion.", "Without spin–orbit coupling, which lowers free atoms of Tl, Pb, Bi and Po, the cohesive energy is too high.", "Our list of phases has no other structure of this formula, so none was compared.", "r²SCAN puts Cu's and Ag's filled d levels too high, so such a compound's gap is typically 0.6 to 1.1 eV too narrow, and can close.", "With spin–orbit coupling a gap in r²SCAN is usually too narrow, so it needn't be nearer the real one than the gap without."], "values": {"formation_energy_eV_per_atom": -1.215, "energy_above_hull_meV_per_atom": 48, "cohesive_energy_eV_per_atom": 4.46, "band_gap_eV": 1.31, "gap_is_direct": false, "least_direct_gap_eV": 1.74, "density_g_per_cm3": 7.34, "volume_Å3_per_atom": 22.21, "magnetic_order": "none", "formation_energy_with_spin_orbit_eV_per_atom": -1.17, "band_gap_with_spin_orbit_eV": 0.99, "least_direct_gap_with_spin_orbit_eV": 1.51, "dimensions_of_bonding": 3, "is_polar": false, "nearest_neighbours_Å": {"Cu–S": 2.29, "Cu–Se": 2.49, "Lu–S": 2.7, "Pb–S": 3.05}, "neighbours": {"Pb": "4 S at 3.05 Å, 2 Se at 3.09 Å and 2 Cu at 3.29 Å [PbS₄Se₂ trigonal prism]", "Lu": "4 S at 2.70 Å, 2 Se at 2.81 Å and 4 Cu at 3.27 Å [LuS₄Se₂ octahedron]", "Cu": "2 S at 2.29 Å, 2 Se at 2.49 Å, 4 Lu at 3.27 Å and 2 Pb at 3.29 Å [CuS₂Se₂ tetrahedron, angles 103 to 112°]", "Se": "2 Cu at 2.49 Å (103° apart), 2 Lu at 2.81 Å and 2 Pb at 3.09 Å", "S": "1 Cu at 2.29 Å, 2 Lu at 2.70 Å and 2 Pb at 3.05 Å"}, "shortest_distances_of_other_pairs_Å": {"Pb–Pb": 3.9, "Lu–Lu": 3.9, "Cu–Cu": 3.9}, "lowest_mixture_of_other_formulas": [{"formula": "LuCuS2", "space_group": "P3m1", "share_of_atoms": 0.667, "formation_energy_eV_per_atom": -1.557, "structure_is_from": "the Materials Project"}, {"formula": "PbSe", "space_group": "Fm-3m", "share_of_atoms": 0.333, "formation_energy_eV_per_atom": -0.676, "structure_is_from": "the Materials Project"}], "energy_above_that_mixture_meV_per_atom": 48}, "structure": {"cell": {"a": 3.905, "b": 13.181, "c": 10.358}, "sites": [["Pb", "4c", 0, 0.2346, 0.25], ["Lu", "4a", 0, 0, 0], ["Cu", "4c", 0, 0.5341, 0.25], ["Se", "4c", 0, 0.9165, 0.25], ["S", "8f", 0, 0.3689, 0.5661]], "relaxed_in": "r²SCAN", "before_relaxation": {"source": "a calculated one from the Open Quantum Materials Database", "space_group": "Cmcm", "cell": {"a": 3.912, "b": 13.27, "c": 10.366}, "sites": [["Pb", "4c", 0, 0.2319, 0.25], ["Lu", "4a", 0, 0, 0], ["Cu", "4c", 0, 0.5333, 0.25], ["Se", "4c", 0, 0.9153, 0.25], ["S", "8f", 0, 0.3692, 0.5647]]}}, "notes_on_the_results": {"notes": ["Through its 2 Se and 4 S, Pb shares faces with 2 Pb, edges with 2 Lu and 3 Cu, and corners with 8 Lu and 2 Cu. Through its 2 Se and 4 S, Lu shares edges with 2 Pb, 2 Lu and 4 Cu, and corners with 8 Pb and 2 Lu (Lu–Se–Lu 134°). Through its 2 Se and 2 S, Cu shares edges with 3 Pb and 4 Lu, and corners with 2 Pb and 2 Cu (Cu–Se–Cu 103°).", "The formation energy is relative to fcc Pb, hcp Lu (ferromagnetic in r²SCAN, unlike the real metal; the moments lower that metal by about 25 meV per Lu atom), fcc Cu, trigonal Se and orthorhombic S₈.", "No moments survive from a start with parallel spins.", "The band gap is indirect, from the zone-boundary point k = (0, 1, 0) to a point near k = (0.37, 1, 0). The least direct gap lies at the zone-boundary point k = (0, 1, 0). Here k is in the reciprocal axes of the conventional cell."]}, "run_times": {"relaxation_and_ground_state": ["The learned potential PET-MAD, first guess at the structure, which DFT may not use (12 atoms): 15 s on 4 vCPUs (AMD EPYC).", "r²SCAN single point, 2 runs (12 atoms): 4 s (24 k-points) and 10 s (48 k-points, spin-polarised) on 4 vCPUs (AMD EPYC).", "r²SCAN relaxation (12 atoms, 48 k-points, 6 steps): 12 s on 4 vCPUs (AMD EPYC).", "r²SCAN relaxation (12 atoms, 180 k-points, 2 steps): 6 s on 16 vCPUs (Intel Xeon).", "r²SCAN single point with band energies, 5 runs (12 atoms, 48 k-points): from 6 s (bands at 11 k-points) to 12 s (bands at 51 k-points) on 4 vCPUs (AMD EPYC), summing to 38 s.", "r²SCAN+SOC single point with band energies, 2 runs (12 atoms, 24 k-points): 8 s (bands at 10 k-points) and 9 s (with a search for the band edges over many further k-points) on 16 vCPUs (AMD EPYC).", "Together these used 11 vCPU-minutes."]}}